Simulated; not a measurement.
{"formula": "Ba2Ca", "space_group": "R-3m", "property": "electric field gradients and quadrupole couplings", "method": {"name": "r²SCAN", "program": "dft", "known_error": "In our tests on 74 crystals, none a known magnet or with a U, 83 quadrupole couplings lay typically 10% from the measured ones, but small ones can be far off, and in four salts with nearly degenerate d orbitals Fe's Mössbauer splittings were mostly 1.6 to 3 times too large."}, "notes": ["The gradients are for atoms at rest. Vzz is the tensor's principal value of largest size. A coupling is the size of eQVzz/h, for the isotope's tabulated quadrupole moment Q (Stone, IAEA, INDC(NDS)-0833, 2021)."], "caution": "Some of these results are doubtful; see the notes after them.", "structure": {"cell": {"a": 4.382, "c": 31.86}, "sites": [["Ba", "6c", 0, 0, 0.2282], ["Ca", "3a", 0, 0, 0]], "relaxed_in": "r²SCAN", "starting_structure": "a calculated one from the Open Quantum Materials Database"}, "values": {"sites": {"Ba": {"Vzz_1e21_V_per_m2": -4.62, "asymmetry": 0.0, "Vzz_axis": "along c", "isotope": "137Ba", "quadrupole_coupling_size_MHz": 26.4, "highest_NQR_line_MHz": 13.2}, "Ca": {"Vzz_1e21_V_per_m2": 0.16, "asymmetry": 0.0, "isotope": "43Ca", "quadrupole_coupling_size_MHz": 0.158, "highest_NQR_line_MHz": 0.034}}}, "ground_state": {"method": "r²SCAN", "program": "dft", "energy_above_hull_meV_per_atom": 15, "magnetic_order": "antiferromagnetic"}, "notes_on_the_results": {"notes": ["The run for the nuclei lost most of the crystal's weak moments, so its values aren't those of the magnetic state.", "At Ca, a coarser mesh of k-points may change the gradient by up to a quarter, or by 0.04 × 10²¹ V/m² where it is small.", "The remaining notes are on the crystal's structure and ground state.", "DFT often gives a metal weak moments that the real one lacks, so this one's may not be real."]}, "run_times": {"this_property": ["r²SCAN single point with electric field gradients, 2 runs (3 atoms, spin-polarised): 2.5 min (2,700 k-points) and 5.7 min (6,272 k-points) on 16 vCPUs (AMD EPYC)."]}}